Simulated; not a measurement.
{"formula": "Ca3Ag2In7", "space_group": "R-3m", "property": "optical response and colour of a metal", "method": {"name": "r²SCAN", "program": "dft", "known_error": "In our tests on 21 metals, its reflectance near 633 nm missed the measured one by 4 percentage points in the median, but by 19 to 28 in copper, TiN and AuAl₂, and in an earlier test by 38 in VN."}, "notes": ["The spectrum is that of independent particles, without local fields or spin–orbit coupling. The free electrons' damping isn't calculated, but taken as 0.1 eV. The transitions between bands are smeared by 0.1 eV, and their lifetimes, which would smooth peaks and dips, are left out.", "A reflectance is a flat surface's at normal incidence, and the colour is that of its mirror reflection in daylight. They and ε are means over polarisations. The film is free-standing and has that mean ε, and the sunlight is AM1.5G. The sphere is far smaller than the wavelength, and a value for a range is a mean over photon energy.", "The lowest plasmon is taken as the first energy at which ε₁ rises through zero with an ε₂ under 2, or under 5 if that zero is sharp. The strongest peak of energy loss can lie far higher. Over 8 eV ε₁ often grazes zero, so the plasmon can be many eV wide, and another zero could have counted. Its energy hasn't been tested against measurement."], "structure": {"cell": {"a": 6.085, "c": 28.318}, "sites": [["Ca", "3a", 0, 0, 0], ["Ca", "6c", 0, 0, 0.1425], ["Ag", "6c", 0, 0, 0.3361], ["In", "3b", 0, 0, 0.5], ["In", "18h", 0.1625, 0.8375, 0.2529]], "relaxed_in": "r²SCAN", "starting_structure": "a calculated one from the Alexandria database"}, "values": {"unscreened_plasma_energy_of_free_electrons_eV": 5.27, "least_unscreened_plasma_energy_over_polarisations_eV": 3.94, "polarisation_of_plasmon_and_onset": "across c", "lowest_plasmon_eV": 10.92, "interband_onset_eV": null, "reflectance_percent": {"450 nm": 62, "550 nm": 64, "633 nm": 67, "650 nm": 66}, "permittivity_at_633_nm": {"ε1": -12, "ε2": 20}, "interband_ε2": {"0.5 eV": 86, "0.75 eV": 50, "1 eV": 43, "1.25 eV": 30, "1.5 eV": 23, "2 eV": 19, "3 eV": 12, "5 eV": 3.6}, "plasmonic_quality_−ε1/ε2_at_633_nm": 0.6, "colour_CIELAB": {"L*": 84, "a*": 1, "b*": 2, "C*": 2}, "sunlight_absorbed_by_an_opaque_piece_percent": 29, "daylight_through_a_10_nm_film_percent": 23, "width_of_hyperbolic_range_eV": 0.0, "absorption_of_a_small_sphere_in_water_um2_per_um3": {"400 to 700 nm": 16, "700 to 1350 nm": 4.1}, "mean_interband_ε2_from_800_to_2500_nm": 43}, "ground_state": {"method": "r²SCAN", "program": "dft", "energy_above_hull_meV_per_atom": 95, "magnetic_order": "none"}, "notes_on_the_results": {"notes": ["The free electrons' plasma energy is 5.27 eV (5.8 across c and 3.9 along c). The plasmon is given for light polarised across c, where the crystal conducts best. With the transitions between bands, the lowest plasmon lies at 10.92 eV, where that polarisation's ε₁ rises through zero and ε₂, with the free electrons' part, is 0.37.", "For light polarised across c, the ε₂ of the transitions between bands is already over 1 at 0.3 eV, the lowest energy that is looked at, so no onset is given. A clear window, in which it stays under 1 just above the plasmon, is looked for only where the plasmon lies under 5 eV.", "At 633 nm, depending on the polarisation, it reflects 64% across c and 72% along c, a contrast of 8 points.", "The absorption of a small sphere of it in water has no strong, clear peak between 0.5 and 5 eV, but rises to 145 μm² per μm³ by 5 eV. The sphere's plasmon needs ε₁ near −3.5 and a small ε₂."]}, "run_times": {"this_property": ["r²SCAN single point with independent-particle optics (12 atoms, 196 k-points, 181 bands, k·p interpolation between the k-points): 2.0 min on 4 vCPUs (AMD EPYC)."]}}